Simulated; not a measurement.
{"formula": "KMgF3", "space_group": "Pm-3m", "property": "the elastic constants, and the bulk, shear and Young's moduli", "method": {"name": "small strains, starting from the crystal as relaxed in vdW-DF-cx", "program": "VASP 6.6.1", "run_in": "vdW-DF-cx", "as_run": ["VASP strained the relaxed crystal, in vdW-DF-cx."], "in_general": "The cell is strained slightly along each independent direction, its atoms are relaxed, and the elastic constants are read from the stresses, in the ground state's own method and magnetic order. The moduli are Hill's means for a dense polycrystal at 0 K. They say how a perfect crystal gives at first, and nothing of when it yields or breaks. Our DFT code, VASP or ABINIT gives the forces and stresses, and our own scripts fit the constants to them. Outside our DFT code they also relax the atoms, and they correct VASP's stress for its cutoff."}, "notes": ["VASP strained the relaxed crystal, in vdW-DF-cx."], "values": {"bulk_modulus_in_GPa": 67, "shear_modulus_in_GPa": 47, "Young's_modulus_in_GPa": 113}, "structure": {"cell": {"a": 4.014}, "sites": [["K", "1a", 0, 0, 0], ["Mg", "1b", 0.5, 0.5, 0.5], ["F", "3c", 0, 0.5, 0.5]], "relaxed_in": "vdW-DF-cx", "starting_structure": "a measured one from the Crystallography Open Database"}, "notes_on_the_results": {"notes": ["Elastic constants in GPa (atoms relaxed under strains of about 1%): C₁₁ = 130, C₁₂ = 35.9, C₄₄ = 46.0.", "A polycrystal, by Hill's mean: bulk modulus 67.4 GPa, shear modulus 46.5 GPa, Young's modulus 113 GPa, Poisson's ratio 0.22."]}, "run_times": {"this_calculation": ["The learned potential PET-OMat, finite-difference Hessian to precondition DFT's relaxation, 2 runs (5 atoms): 1 s each on 4 vCPUs (Intel Xeon).", "VASP, vdW-DF-cx relaxation in a fixed cell for the elastic constants, 2 runs (5 atoms, 7×7×7 k-mesh, 1 step): 31 to 32 s each on 16 vCPUs (AMD EPYC).", "Together these used 17 vCPU-minutes."]}}